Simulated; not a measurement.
{"formula": "Ca2BiO2(AsO4)", "space_group": "Cmc2_1", "property": "dielectric response", "method": {"name": "r²SCAN perturbation theory, at 0 K", "program": "dft", "known_error": "In our tests of r²SCAN on salts of Pb or Bi, without spin–orbit coupling, the static permittivity was typically 17% from the measured one and up to 68% (12 crystals), and no electronic permittivity under 10 was compared with a measurement."}, "notes": ["r²SCAN can greatly overstate the polar distortion of a salt of Pb or Bi, and the frequencies and the static permittivity may then be well off.", "The indices and the reflectance, at normal incidence, hold well below the gap and above the vibrations, and the polarisability is by Clausius and Mossotti's relation. A single permittivity is a mean over directions, and the single index and the reflectance follow from the mean electronic permittivity. The principal indices are listed lowest first, and the birefringence is their spread.", "Tensors have x along a and y in the plane of a and b, and a Born tensor is that of the atom at its site's listed position, with a row for each direction of the field. An element's sites are numbered in the structure's order.", "The listed frequencies are harmonic, at Γ and transverse, with each degenerate set given once. Stability away from Γ wasn't calculated.", "The static permittivity is for a cell that keeps its shape, so it leaves out any part from a piezoelectric strain.", "The remaining notes are on the crystal's structure and ground state.", "With spin–orbit coupling a gap in r²SCAN is usually too narrow, so it needn't be nearer the real one than the gap without."], "structure": {"cell": {"a": 8.873, "b": 11.927, "c": 5.552}, "sites": [["Ca", "8b", 0.1973, 0.106, 0], ["Bi", "4a", 0, 0.4099, 0.0095], ["As", "4a", 0, 0.1821, 0.4561], ["O", "4a", 0, 0.0523, 0.3272], ["O", "4a", 0, 0.1822, 0.7599], ["O", "8b", 0.1523, 0.4977, 0.7497], ["O", "8b", 0.1565, 0.2447, 0.3439]], "relaxed_in": "r²SCAN", "starting_structure": "a measured one from the Crystallography Open Database"}, "values": {"static_permittivity": 11.7, "electronic_permittivity": 3.54, "ionic_permittivity": 8.2, "refractive_index": 1.88, "principal_refractive_indices": [1.834, 1.842, 1.967], "birefringence": 0.133, "reflectance_below_the_gap": 0.094, "electronic_polarisability_Å3_per_formula_unit": 16.1, "static_permittivity_tensor": [[9.76, 0, 0], [0, 10.6, 0], [0, 0, 14.9]], "electronic_permittivity_tensor": [[3.36, 0, 0], [0, 3.39, 0], [0, 0, 3.87]], "born_charges_e": [{"site": "Ca", "mean": 2.49, "tensor": [[2.7, -0.39, -0.17], [-0.22, 2.39, 0.01], [0.03, -0.09, 2.4]]}, {"site": "Bi", "mean": 3.53, "tensor": [[2.75, 0, 0], [0, 2.95, -0.24], [0, -0.08, 4.88]]}, {"site": "As", "mean": 3.32, "tensor": [[3.15, 0, 0], [0, 3.17, 0.04], [0, -0.12, 3.64]]}, {"site": "O1", "mean": -1.79, "tensor": [[-1.64, 0, 0], [0, -2.15, -0.3], [0, -0.13, -1.6]]}, {"site": "O2", "mean": -1.94, "tensor": [[-1.51, 0, 0], [0, -1.6, -0.01], [0, 0, -2.73]]}, {"site": "O3", "mean": -2.23, "tensor": [[-2.09, 0.07, 0.02], [0.04, -1.7, 0.34], [0.04, 1.03, -2.9]]}, {"site": "O4", "mean": -1.82, "tensor": [[-1.99, -0.22, 0.15], [-0.29, -1.88, 0.18], [0.08, 0.11, -1.59]]}], "infrared_active_frequencies_cm-1": [80, 91, 101, 123, 124, 131, 139, 149, 152, 157, 177, 177, 193, 214, 221, 228, 247, 265, 269, 272, 287, 295, 303, 306, 335, 364, 369, 369, 376, 401, 417, 429, 447, 477, 479, 534, 568, 773, 797, 798, 808, 811, 813, 826], "permittivity_that_each_adds": [0.84, 0.2, 0.33, 0.39, 0.0, 0.0, 0.0, 0.02, 0.23, 0.27, 0.33, 0.82, 0.22, 0.11, 0.0, 0.22, 0.01, 0.01, 0.3, 0.96, 0.02, 0.0, 0.11, 0.2, 0.91, 0.45, 0.01, 0.14, 0.36, 0.21, 0.07, 0.1, 0.0, 0.02, 0.01, 0.0, 0.03, 0.09, 0.0, 0.08, 0.11, 0.01, 0.0, 0.0], "other_optical_frequencies_cm-1": [70, 119, 138, 146, 181, 217, 233, 311, 356, 374, 435, 495, 824], "highest_polar_longitudinal_frequency_cm-1": 854}, "ground_state": {"method": "r²SCAN", "program": "dft", "energy_above_hull_meV_per_atom": 0, "magnetic_order": "none"}, "notes_on_the_results": {"notes": ["Of the 8.20 that the ions add to the mean permittivity, 0.96 comes from the vibration at 272 cm⁻¹ (kinetic energy 90% O), 0.91 from that at 335 cm⁻¹ (77% O and 22% Ca) and 0.84 from that at 80 cm⁻¹ (44% Bi, 27% O and 22% As). The polar vibrations' mean frequency, weighted by what each adds and taken over inverse squares, is 159 cm⁻¹.", "The lowest optical vibration's kinetic energy is 72% Bi and 15% Ca, and the highest one's 81% O and 19% As.", "The remaining notes are on the crystal's structure and ground state.", "Without spin–orbit coupling, a wide gap in r²SCAN of an oxide of Bi is typically within about 10% of the measured edge of absorption."]}, "run_times": {"this_property": ["r²SCAN DFPT Γ-point phonons, permittivity and Born charges with their ground state (20 atoms, 36 k-points, 96-point k-mesh for the field's response in a reduced basis): 7.4 min on 16 vCPUs (AMD EPYC)."]}}